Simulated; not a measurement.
{"formula": "IrPtSn2", "space_group": "P-3m1", "property": "plasma frequency and Fermi velocity", "method": {"name": "r²SCAN", "program": "The DFT code and BoltzTraP2 26.3.1", "known_error": "In our tests on 28 metals, its plasma frequencies missed the measured ones by 13% in the median and were mostly too high, most of all in the magnets Fe and FeSn, at 1.7 and 2.6 times the measured."}, "notes": ["BoltzTraP2 interpolated the bands from 724 irreducible k-points. The sums over the Fermi surface are at 300 K, without spin–orbit coupling. The plasma frequency is Drude's, unscreened. All electrons are taken to have one mean free path λ, which isn't calculated. Correlations that make electrons heavier are left out."], "structure": {"cell": {"a": 4.062, "c": 5.556}, "sites": [["Ir", "1a", 0, 0, 0], ["Pt", "1b", 0, 0, 0.5], ["Sn", "2d", "1/3", "2/3", 0.2408]], "relaxed_in": "r²SCAN", "starting_structure": "a calculated one from the Open Quantum Materials Database"}, "values": {"plasma_frequency_eV": 7.04, "rms_fermi_velocity_1e5_m_per_s": 10.1, "resistivity_times_mean_free_path_1e-16_ohm_m2": 10.2, "lowest_plasma_frequency_eV": 5.52, "highest_plasma_frequency_eV": 7.69, "resistivity_times_mean_free_path_along_best_axis_1e-16_ohm_m2": 8.77, "resistivity_times_mean_free_path_along_worst_axis_1e-16_ohm_m2": 15.3}, "ground_state": {"method": "r²SCAN", "program": "dft", "energy_above_hull_meV_per_atom": 0, "magnetic_order": "none"}, "notes_on_the_results": {"notes": ["The plasma frequency is 7.69 eV in the ab plane and 5.52 along c, with a root mean square of 7.04. On their own k-mesh, these sums have 0.37 states per eV and atom at the Fermi level.", "The resistivity times λ is 8.77 × 10⁻¹⁶ Ω m² in the ab plane and 15.3 along c, with a harmonic mean of 10.2."]}, "run_times": {"this_property": ["r²SCAN single point with band energies, 4 runs (4 atoms, 700 k-points): from 11 s (bands at 101 k-points) to 19 s (bands at 320 k-points) on 4 vCPUs (AMD EPYC), summing to 62 s.", "r²SCAN single point with band energies (4 atoms, 700 k-points, bands at 724 k-points): 8 s on 16 vCPUs (AMD EPYC).", "BoltzTraP2, band interpolation and Boltzmann transport, 3 runs (4 atoms, 4 bands): from 10 s (315 irreducible k-points) to 12 s (724 irreducible k-points) on 4 vCPUs (AMD EPYC), summing to 33 s.", "Together these used 8.5 vCPU-minutes."]}}